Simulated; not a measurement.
{"formula": "C17H15CuNO4", "space_group": "P-1", "property": "refractive index and optical absorption", "method": {"name": "r²SCAN+rVV10 by independent particles, moved to HSE06's gap, without excitons, local fields, phonons or spin–orbit coupling", "program": "dft", "known_error": "We have no test on magnets, and in our tests on 54 other crystals with direct gaps over 1.2 eV, it missed the refractive index measured below the gap by 3% on average."}, "notes": ["The onsets share the error of HSE06's gap. In our tests on nine magnetic oxides of copper, HSE06's gap was always wider than the measured one, by 1.4 eV on average.", "Coordinates of k are in the reciprocal axes of the conventional cell.", "The remaining notes are on the crystal's structure and ground state.", "r²SCAN binds monovalent Cu in oxides too weakly against divalent Cu and the metal, by about 0.1 eV for each Cu atom in our test against measurement. So it makes Cu₂O unstable against CuO and Cu, though the real one is stable.", "Without a U, the gap in r²SCAN+rVV10 of a compound with moments on an open d shell can be several times too narrow.", "r²SCAN+rVV10 can choose the wrong magnetic order, or give one to a crystal that really has none."], "caution": "Some of these results are doubtful; see the notes after them.", "structure": {"cell": {"a": 7.85, "b": 8.444, "c": 11.784, "alpha": 74.2, "beta": 74.71, "gamma": 82.29}, "sites": [["N", "2i", 0.1429, 0.0232, 0.1894], ["H", "2i", -0.0111, 0.5387, 0.1647], ["H", "2i", -0.0015, 0.7463, 0.2772], ["H", "2i", 0.13, 0.4506, 0.5717], ["H", "2i", 0.119, 0.5982, 0.942], ["H", "2i", 0.2144, 0.2464, 0.1896], ["H", "2i", 0.3427, 0.5238, 0.5181], ["H", "2i", 0.2703, 0.8504, 0.8359], ["H", "2i", 0.2365, 0.4928, 0.6751], ["H", "2i", 0.3861, 0.4333, 0.0186], ["H", "2i", 0.4367, 0.044, 0.7612], ["H", "2i", 0.4377, 0.3344, 0.4048], ["H", "2i", 0.4084, 0.7028, 0.3194], ["H", "2i", 0.4379, 0.5009, 0.1955], ["H", "2i", 0.509, 0.7972, 0.4616], ["H", "2i", 0.4337, 0.8504, 0.6046], ["Cu", "2i", 0.0389, 0.998, 0.3861], ["C", "2i", 0.0537, 0.6522, 0.118], ["C", "2i", 0.0599, 0.7655, 0.1814], ["C", "2i", 0.1366, 0.7073, 0.5558], ["C", "2i", 0.1288, 0.6847, 0.9927], ["C", "2i", 0.1451, 0.9121, 0.1219], ["C", "2i", 0.2168, 0.5329, 0.5835], ["C", "2i", 0.2154, 0.8264, 0.9331], ["C", "2i", 0.2203, 0.1602, 0.1347], ["C", "2i", 0.2287, 0.9419, 0.9961], ["C", "2i", 0.2895, 0.1226, 0.477], ["C", "2i", 0.313, 0.2014, 0.0108], ["C", "2i", 0.3214, 0.0899, 0.9389], ["C", "2i", 0.3979, 0.3497, 0.9612], ["C", "2i", 0.4217, 0.1288, 0.8181], ["C", "2i", 0.4577, 0.2061, 0.4538], ["C", "2i", 0.4937, 0.3861, 0.8426], ["C", "2i", 0.5073, 0.2733, 0.7718], ["O", "2i", 0.0757, 0.7751, 0.6426], ["O", "2i", 0.1363, 0.7719, 0.4456], ["O", "2i", 0.192, 0.0936, 0.5835], ["O", "2i", 0.2583, 0.0897, 0.3865]], "relaxed_in": "r²SCAN+rVV10", "starting_structure": "a measured one from the Crystallography Open Database"}, "values": {"refractive_index_at_long_wavelengths": 1.75, "electronic_permittivity": 3.07, "refractive_index_at_589_nm": 1.8, "refractive_index_at_589_nm_by_polarisation": {"at 29° from a": 1.54, "at 21° from c": 1.84, "at 36° from b": 1.97}, "birefringence_at_long_wavelengths": 0.385, "birefringence_at_589_nm": 0.43, "abbe_number": 24, "onset_of_direct_absorption_at_1_per_μm_eV": 3.77, "onset_above_band_gap_eV": 0.43, "onset_of_direct_absorption_at_10_per_μm_eV": 4.47, "direct_absorption_at_589_nm_per_μm": 0, "efficiency_of_an_ideal_solar_cell_0.5_μm_thick_by_direct_absorption_percent": 0.3}, "ground_state": {"method": "r²SCAN+rVV10", "program": "dft", "energy_above_hull_meV_per_atom": 166, "magnetic_order": "antiferromagnetic"}, "notes_on_the_results": {"notes": ["Every transition is moved up by 1.87 eV, which makes the least direct gap 3.34 eV, as in HSE06. That is also its band gap.", "The transition across r²SCAN+rVV10's least direct gap, at the zone-boundary point k = (0.5, 0.5, 0), is forbidden or nearly so: its Kane energy 2|p|²/m is under 0.01 eV. The first transition at that point whose mean Kane energy is 1 eV or more lies 1.89 eV higher.", "Direct absorption that is under 1 per μm, but can still matter in a thick piece, begins at the least direct gap of 3.34 eV.", "Some polarisation reaches 1 per μm at 3.76 eV, and each has done so by 4.28 eV. But they don't all reach it at once until 5.03 eV.", "Up to 10 eV, the mean ε₂, smoothed by 0.1 eV, has 6 peaks, of which the lowest in energy and the most prominent are 0.48 at 4.5 eV, 4.5 at 5.8 eV, 2.6 at 6.7 eV and 2.7 at 8.7 eV.", "The shift exceeds the gap that it corrects, so the strength of the absorption near the edge is uncertain. Where that absorption is strong, the index is uncertain too, even at long wavelengths. In a magnet one shift for all transitions is crude, and those within an ion's own shell, which colour many such crystals, are missing. Local fields, which are strong in a molecule or a molecular ion, would lower the index most along its bonds, and can halve the birefringence, though they hardly changed a carbonate's.", "The remaining notes are on the crystal's structure and ground state.", "Its volume ends 7% smaller than in the measured structure from which it began. The calculation leaves out thermal and zero-point expansion."]}, "run_times": {"this_property": ["HSE06 single point with band energies (76 atoms, 12 k-points, bands at 4 k-points, spin-polarised): 2.9 min on 32 vCPUs (Intel Xeon).", "r²SCAN+rVV10 single point with independent-particle optics (76 atoms, 72 k-points, 36-point k-mesh for the optics, 310 bands, k·p interpolation between the k-points, spin-polarised): 6.5 min on 16 vCPUs (Intel Xeon).", "r²SCAN+rVV10 single point with independent-particle optics (76 atoms, 72 k-points, 1 k-point for the optics, 90 empty bands, spin-polarised): 4.0 min on 16 vCPUs (AMD EPYC).", "Together these used 4.3 vCPU-hours."]}}